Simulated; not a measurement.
{"material": "amorphous Si₃₆Al₃₁Ti₁₇Na₁₆ oxide", "family": "silicate glasses and oxynitrides", "design": {"base": "Si", "second": "Ti", "second_percent": 17, "third": "Na", "third_percent": 16, "fourth": "Al", "fourth_percent": 31, "nitrogen": 0}, "nominal_atomic_percent": {"Al": 11.9, "Na": 6.14, "O": 61.61, "Si": 13.82, "Ti": 6.53}, "method": "One cell of this glass, which learned potentials quenched from the melt and DFT then relaxed. One cell's values scatter about the glass's. Springs kept the hot anions from pairing. So fast a quench leaves more disorder than a real glass has, and the composition may really crystallise or unmix. VASP then calculated the cells in r²SCAN+rVV10 at one k-point, without spin. A cell counts as relaxed if no force is over 0.15 eV/Å. A learned potential proposes how the ions follow a strain or a field, and directions in which it slides are pinned. That can leave one cell's modulus a fifth too high. The moduli are Voigt's averages, an upper bound. Neighbours are counted within 1.32 times the cation's usual distance to its three nearest anions, and their means are over the cations. The mean bond length averages each kind of bond's median. The formation energy is from the elements' crystals and molecules, whose runs had their own cutoff and k-meshes, with no correction. The electrons' responses are plain r²SCAN's. The spectrum is of independent electrons on a finer mesh, with the empty bands raised by HSE06's shift. Tauc's line is fitted where α is 30,000 to 200,000 per cm, and no gap is given where it ends well below the cells' lowest transitions. The index is at 633 nm, from ε∞ in a finite field, with that spectrum's dispersion.", "check_against_measurements": {"summary": "Against measurements on dense films and bulk glasses of oxides and oxynitrides, this method's mean error, and its root-mean-square error in a change, were: density 1% low and 5% (45 cases); Young's modulus 18% low and 21% (29 cases); index 1% high and 3% (34 cases); dielectric constant κ 3% low and 37% (76 cases); Tauc gap 13% low and 23% (31 cases, and 1 with no value). Over amorphous materials of all sorts, they were 1% high and 2% for 50 bond lengths, and 1% high and 13% for 53 coordination numbers. No formation energy or thermal conductivity was compared.", "properties": {"density": {"bar": "met", "least_change_taken_as_resolved": "12%"}, "Young's modulus": {"bar": "missed, with an error in a change of 21% (23% among films), against a bar of 11% and 64% for predicting no change", "least_change_taken_as_resolved": "26%"}, "refractive index": {"bar": "missed, with an error in a change of 4.1% among films, against a bar of 3.5% and 19% for predicting no change", "least_change_taken_as_resolved": "7%"}, "dielectric constant κ": {"bar": "missed, with an error in a change of 37% (45% among films), against a bar of 15% and 90% for predicting no change", "least_change_taken_as_resolved": "45%"}, "Tauc gap": {"bar": "missed, with an error in a change of 23%, against a bar of 9% and 39% for predicting no change", "least_change_taken_as_resolved": "26%"}, "mean bond length": {"bar": "missed, with an error in a change of 2.7% among films, against a bar of 2% and 22% for predicting no change", "least_change_taken_as_resolved": "4%"}, "mean coordination number": {"bar": "missed, with an error in a change of 13% (15% among films), against a bar of 10% and 69% for predicting no change", "least_change_taken_as_resolved": "17%"}}}, "atoms_in_the_cell": {"Al": 12, "Na": 6, "O": 63, "Si": 14, "Ti": 7}, "density_g_per_cm3": 2.463, "mean_coordination": 4.256, "mean_bond_length_angstrom": 1.854, "formation_energy_ev_per_atom": -3.006, "static_dielectric_constant": 6.985, "refractive_index": 1.595, "tauc_gap_ev": 4.771, "electronic_dielectric_constant": 2.489, "hse06_gap_between_levels_at_gamma_ev": 4.701, "failures": ["It gave no elastic constants. They came out unstable, which this method's noise can cause."], "structure_from_the_learned_potential": {"cubic_cell_side_angstrom": 11.408, "positions_angstrom": {"Al": [[10.847, 9.81, 4.98], [8.598, 3.762, 10.072], [1.315, 5.417, 9.383], [6.475, 4.964, 8.48], [5.322, 9.43, 7.16], [9.493, 3.952, 4.805], [10.943, 0.712, 0.748], [6.486, 11.096, 2.527], [2.238, 1.564, 0.57], [9.919, 8.513, 6.969], [11.1, 0.078, 7.595], [1.861, 7.863, 3.933]], "Na": [[8.46, 5.025, 2.057], [4.82, 3.428, 1.172], [4.388, 10.238, 11.133], [5.174, 6.738, 2.648], [2.842, 0.462, 6.41], [1.403, 5.584, 0.992]], "O": [[2.941, 2.308, 2.043], [3.584, 9.763, 7.035], [3.122, 5.028, 9.528], [5.2, 3.716, 8.414], [5.53, 3.508, 3.403], [9.86, 2.607, 9.516], [1.298, 6.91, 10.3], [0.571, 1.963, 11.343], [2.424, 0.075, 11.04], [6.07, 5.825, 10.055], [6.866, 0.323, 0.943], [6.742, 6.316, 1.204], [2.14, 7.794, 5.632], [7.689, 7.858, 10.613], [1.742, 2.829, 8.67], [4.84, 5.404, 5.107], [10.802, 7.104, 6.788], [0.688, 5.229, 5.379], [9.704, 4.744, 6.319], [8.67, 8.743, 8.096], [0.672, 9.216, 3.884], [9.322, 8.929, 5.258], [7.445, 9.8, 3.239], [2.319, 9.968, 1.913], [1.529, 1.582, 4.187], [7.943, 3.493, 4.201], [3.52, 8.214, 3.336], [9.371, 1.252, 1.086], [1.657, 9.475, 9.658], [6.611, 7.308, 4.754], [3.222, 3.44, 4.505], [4.971, 10.252, 2.206], [5.374, 2.867, 5.952], [3.067, 10.797, 4.076], [1.075, 6.542, 3.121], [0.579, 1.054, 6.465], [0.842, 0.704, 1.915], [11.243, 10.664, 11.272], [1.165, 3.997, 3.003], [4.076, 1.621, 7.971], [6.747, 1.475, 7.812], [3.866, 5.545, 0.798], [0.416, 5.057, 7.982], [7.86, 4.018, 8.58], [10.481, 2.546, 4.737], [11.006, 11.401, 4.278], [3.707, 7.904, 10.512], [4.697, 7.706, 6.534], [8.051, 11.067, 9.715], [6.494, 5.999, 7.12], [0.578, 0.341, 9.054], [6.451, 9.861, 5.928], [7.339, 2.814, 1.728], [2.571, 7.553, 8.163], [6.639, 1.083, 3.589], [3.419, 2.503, 10.892], [7.691, 2.292, 10.666], [9.456, 0.651, 7.658], [11.073, 9.888, 6.769], [5.945, 9.385, 8.763], [8.51, 5.219, 11.028], [0.477, 4.399, 10.553], [10.215, 5.035, 3.54]], "Si": [[11.066, 5.527, 6.651], [0.391, 5.232, 3.792], [5.713, 6.549, 5.873], [4.754, 3.807, 4.795], [2.281, 8.025, 9.704], [7.327, 6.362, 11.156], [7.844, 1.578, 0.721], [0.085, 1.405, 4.992], [2.225, 2.837, 3.377], [3.088, 8.224, 6.792], [5.446, 2.345, 7.498], [3.622, 9.772, 2.897], [1.113, 10.852, 10.307], [6.936, 2.628, 3.322]], "Ti": [[7.632, 9.278, 9.415], [8.284, 1.232, 8.826], [4.209, 6.095, 10.652], [7.478, 8.983, 4.771], [0.248, 2.825, 9.764], [1.393, 10.949, 3.182], [3.416, 3.008, 9.203]]}}, "structure_relaxed_by_dft": {"cubic_cell_side_angstrom": 11.401, "positions_angstrom": {"Al": [[10.839, 9.785, 5.009], [8.591, 3.744, 10.063], [1.323, 5.373, 9.358], [6.506, 4.974, 8.462], [5.331, 9.439, 7.153], [9.482, 3.962, 4.776], [10.901, 0.732, 0.74], [6.477, 11.09, 2.524], [2.307, 1.61, 0.5], [9.908, 8.506, 6.996], [11.116, 0.077, 7.607], [1.85, 7.861, 3.937]], "Na": [[8.435, 5.018, 2.067], [4.843, 3.442, 1.162], [4.385, 10.165, 11.173], [5.141, 6.729, 2.649], [2.865, 0.494, 6.323], [1.402, 5.649, 0.962]], "O": [[2.924, 2.249, 2.039], [3.592, 9.786, 7.023], [3.128, 5.009, 9.474], [5.237, 3.723, 8.388], [5.517, 3.532, 3.386], [9.846, 2.555, 9.562], [1.316, 6.865, 10.277], [0.61, 1.952, 11.359], [2.443, 0.078, 11.049], [6.072, 5.797, 10.044], [6.834, 0.317, 0.93], [6.7, 6.291, 1.206], [2.13, 7.799, 5.636], [7.679, 7.833, 10.617], [1.752, 2.819, 8.664], [4.827, 5.406, 5.126], [10.801, 7.1, 6.819], [0.686, 5.22, 5.369], [9.68, 4.765, 6.284], [8.653, 8.758, 8.113], [0.653, 9.201, 3.891], [9.316, 8.908, 5.284], [7.458, 9.803, 3.225], [2.307, 9.978, 1.913], [1.514, 1.577, 4.203], [7.942, 3.507, 4.147], [3.504, 8.218, 3.34], [9.328, 1.303, 1.017], [1.645, 9.452, 9.695], [6.607, 7.314, 4.735], [3.223, 3.42, 4.498], [4.965, 10.247, 2.217], [5.406, 2.872, 5.929], [3.05, 10.81, 4.084], [1.091, 6.531, 3.111], [0.582, 1.09, 6.498], [0.694, 0.674, 1.999], [11.222, 10.671, 11.264], [1.171, 3.98, 2.99], [4.086, 1.639, 7.932], [6.76, 1.461, 7.81], [3.842, 5.51, 0.774], [0.413, 5.019, 7.964], [7.904, 4.045, 8.553], [10.466, 2.555, 4.744], [10.983, 11.385, 4.354], [3.709, 7.88, 10.524], [4.701, 7.723, 6.517], [8.051, 11.047, 9.76], [6.502, 6.032, 7.122], [0.598, 0.355, 9.069], [6.472, 9.856, 5.925], [7.275, 2.821, 1.688], [2.604, 7.57, 8.163], [6.624, 1.093, 3.574], [3.487, 2.529, 10.859], [7.622, 2.292, 10.616], [9.464, 0.622, 7.682], [11.074, 9.877, 6.798], [5.942, 9.38, 8.767], [8.5, 5.195, 11.037], [0.498, 4.354, 10.539], [10.213, 5.035, 3.515]], "Si": [[11.053, 5.522, 6.642], [0.4, 5.221, 3.775], [5.713, 6.562, 5.865], [4.75, 3.812, 4.788], [2.286, 8.008, 9.702], [7.31, 6.334, 11.156], [7.785, 1.588, 0.684], [0.073, 1.413, 5.019], [2.219, 2.81, 3.375], [3.093, 8.244, 6.781], [5.474, 2.349, 7.476], [3.607, 9.784, 2.909], [1.121, 10.846, 10.324], [6.916, 2.64, 3.294]], "Ti": [[7.616, 9.267, 9.437], [8.284, 1.195, 8.844], [4.206, 6.067, 10.625], [7.487, 8.984, 4.759], [0.256, 2.778, 9.758], [1.348, 10.939, 3.184], [3.434, 3.017, 9.156]]}}, "run_times": ["melt and quench on the learned potential PET-MAD-S 1.6 (with VASP's single points, to correct its pressure), 6 runs (98 to 102 atoms): 4,505 to 8,507 s each on 4 vCPUs (AMD EPYC, Intel Xeon).", "r²SCAN+rVV10 relaxation in VASP, 6 runs (98 to 102 atoms): 326 to 1,844 s each on 16 vCPUs (AMD EPYC, Intel Xeon).", "r²SCAN response to a field in VASP, 4 runs (99 to 102 atoms): 1,094 to 2,241 s each on 16 vCPUs (AMD EPYC).", "r²SCAN+rVV10 force constants in VASP, 4 runs (99 to 102 atoms): 861 to 1,335 s each on 16 vCPUs (AMD EPYC, Intel Xeon).", "r²SCAN+rVV10 elastic constants in VASP, with no result, 2 runs: 1,458 to 2,288 s each on 16 vCPUs (AMD EPYC).", "HSE06 levels in VASP, 4 runs (99 to 102 atoms): 120 to 251 s each on 16 vCPUs (AMD EPYC, Intel Xeon).", "r²SCAN optical spectrum in VASP, 4 runs (99 to 102 atoms): 546 to 739 s each on 16 vCPUs (AMD EPYC).", "r²SCAN+rVV10 elastic constants in VASP, 4 runs (98 to 102 atoms): 1,355 to 2,308 s each on 16 vCPUs (AMD EPYC)."]}